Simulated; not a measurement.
{"formula": "C14H15ClN2O", "space_group": "P-1", "property": "orbital make-up of the electronic states", "method": {"name": "r²SCAN+rVV10, with Löwdin's projections of the states", "program": "our DFT code", "known_error": "In our tests on 61 crystals, our DFT code and VASP agreed within 0.05 eV on a centre and 1 point on a share nine times in ten, but another choice of orbitals often changes a share by 10 to 60% of itself, and typically moves a centre by 0.1 eV, or by 0.3 for an early metal's d and 0.7 for a metal's p."}, "notes": ["Our DFT code projects the states on free atoms' orbitals, made orthogonal by Löwdin's method, and our own script averages over energy, so counts and shares are approximate.", "A shell's centre is the mean energy of the middle 80% of its filled states, over all its element's atoms, and its marks are the means around their 10% and 90% points. Its count includes its share of the bonds, so a formally empty shell has one too.", "Energies are from the valence-band top, and states are counted down to −12 eV. A shell may have gaps between its marks, so its centre is a mean and needn't be a level. Weight in a distant band can pull a mark far out, and the centre too.", "The shares of the highest filled and the lowest empty state are means over any states that are degenerate with them. Those within 0.3 eV can differ, since a flatter band nearby can outweigh that state.", "The rest of the states lies in shells that aren't named, such as most elements' outer s, or in no orbital, as between the atoms.", "The remaining notes are on the crystal's structure and ground state.", "In a crystal of molecules, the gap in r²SCAN+rVV10 was typically 35 to 45% narrower than by G₀W₀ in our tests."], "caution": "Some of these results are doubtful; see the notes after them.", "values": {"filled_shells": {"C 2p": {"electrons_per_atom": 2.7, "centre_eV": -5.13, "lower_mark_eV": -9.5, "upper_mark_eV": -1.4}, "H 1s": {"electrons_per_atom": 0.6, "centre_eV": -5.99, "lower_mark_eV": -9.7, "upper_mark_eV": -3.1}, "O 2p": {"electrons_per_atom": 4.6, "centre_eV": -3.85, "lower_mark_eV": -7.5, "upper_mark_eV": -1.2}, "N 2p": {"electrons_per_atom": 3.8, "centre_eV": -6.21, "lower_mark_eV": -10.5, "upper_mark_eV": -0.9}, "Cl 3p": {"electrons_per_atom": 5.7, "centre_eV": -1.21, "lower_mark_eV": -1.9, "upper_mark_eV": -1.0}}, "shares_within_0.3_eV_of_the_valence_band_top_percent": {"C 2p": 66, "N 2p": 31, "Cl 3p": 2, "the rest": 1}, "shares_within_0.3_eV_of_the_conduction_band_bottom_percent": {"C 2p": 78, "N 2p": 18, "the rest": 4}, "shares_of_the_highest_filled_state_percent": {"C 2p": 67, "N 2p": 29, "Cl 3p": 2, "O 2p": 1, "the rest": 1}, "shares_of_the_lowest_empty_state_percent": {"C 2p": 76, "N 2p": 19, "Cl 3p": 1, "the rest": 4}}, "structure": {"cell": {"a": 6.884, "b": 9.639, "c": 10.243, "alpha": 97.98, "beta": 100.22, "gamma": 112.97}, "sites": [["C", "2i", 0.0434, 0.1996, 0.0772], ["C", "2i", 0.087, 0.3465, 0.0507], ["C", "2i", 0.0809, 0.1827, 0.2091], ["C", "2i", 0.157, 0.4735, 0.1559], ["C", "2i", 0.1559, 0.3112, 0.3199], ["C", "2i", 0.1858, 0.4564, 0.2911], ["C", "2i", 0.2004, 0.3002, 0.4597], ["C", "2i", 0.2568, 0.4354, 0.5646], ["C", "2i", 0.2764, 0.5754, 0.5269], ["C", "2i", 0.2956, 0.4359, 0.7046], ["C", "2i", 0.333, 0.7102, 0.6265], ["C", "2i", 0.3524, 0.5685, 0.8013], ["C", "2i", 0.3719, 0.7063, 0.7618], ["C", "2i", 0.4115, 0.1382, 0.8805], ["H", "2i", -0.0197, 0.1009, -0.0083], ["H", "2i", 0.0639, 0.357, 0.9457], ["H", "2i", 0.0509, 0.0692, 0.228], ["H", "2i", 0.1907, 0.588, 0.1386], ["H", "2i", 0.1713, 0.0774, 0.4188], ["H", "2i", 0.2309, 0.1608, 0.589], ["H", "2i", 0.2467, 0.6823, 0.3684], ["H", "2i", 0.2801, 0.3304, 0.7364], ["H", "2i", 0.3472, 0.8156, 0.5945], ["H", "2i", 0.3291, 0.2089, 0.9119], ["H", "2i", 0.3833, 0.5669, 0.9084], ["H", "2i", 0.3557, 0.0352, 0.9227], ["H", "2i", 0.4174, 0.811, 0.8382], ["H", "2i", 0.4123, 0.7962, 0.0766], ["H", "2i", 0.488, 0.0914, 0.7113], ["O", "2i", 0.3594, 0.0976, 0.7361], ["N", "2i", 0.1915, 0.1698, 0.4908], ["N", "2i", 0.2442, 0.5817, 0.3936], ["Cl", "2i", 0.1995, 0.8717, 0.3024]], "relaxed_in": "r²SCAN+rVV10", "starting_structure": "a measured one from the Crystallography Open Database"}, "ground_state": {"method": "r²SCAN+rVV10", "program": "our DFT code", "energy_above_hull_meV_per_atom": 148, "magnetic_order": "none"}, "notes_on_the_results": {"notes": ["What a shell has below the lowest energy that is counted, as in the 2s bands of N, O and F, is left out, so its count can be short. That limit may run through a band here, so the marks and centres of N 2p may depend on it.", "The remaining notes are on the crystal's structure and ground state.", "Its volume ends 8% smaller than in the measured structure from which it began. The calculation leaves out thermal and zero-point expansion."]}, "run_times": {"this_property": ["Our DFT code, r²SCAN+rVV10 single point with density of states (66 atoms, 36 k-points, 378-point k-mesh for the density of states): 2.1 min on 16 vCPUs (AMD EPYC)."]}}